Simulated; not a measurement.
{"formula": "CrAu4", "space_group": "I4/m", "property": "surface energy and work function", "of": {"face": "(1 0 1)", "termination": "Au, with Au at 0.67 Å and Cr at 1.38 Å beneath it as cut"}, "method": {"name": "r²SCAN on a slab", "program": "dft", "known_error": "In our r²SCAN tests on four faces of Fe and Ni, work functions were 0.25 to 1.0 eV too low, and Fe's mean surface energy matched measurement; other magnets' are untested."}, "notes": ["The slab was started in the crystal's magnetic order, and no other was tried at the face.", "The surface stress is rough: in our test on one face of a metal, it went from 0.8 to 1.9 N/m with the mesh and the thickness.", "The moments are sizes, for each element's outermost atoms, however deep those lie. Each is within a sphere whose radius is about 0.4 of its atom's shortest bond, so a change in that bond at the face changes the value by that alone.", "The cut breaks 36.6 Au–Au (2.86 to 2.93 Å) and 16.3 Cr–Au (2.89 Å) bonds per nm², for the two new faces together.", "The slab is bare and stoichiometric. A learned potential (PET-OMat) chose its cut and starting positions, from which r²SCAN relaxed it. A reconstruction may have been missed, and no other thickness was tried.", "The values leave out spin–orbit coupling.", "The remaining notes are on the crystal's structure and ground state.", "r²SCAN can give a metal moments that are too large, or that the real one lacks, and can choose the wrong order."], "structure": {"cell": {"a": 6.432, "c": 4.124}, "sites": [["Cr", "2a", 0, 0, 0], ["Au", "8h", 0.203, 0.397, 0]], "relaxed_in": "r²SCAN", "starting_structure": "a calculated one from the Materials Project", "slab": {"atoms": 40, "thickness_A": 13.9, "surface_cell": {"a": 6.43, "b": 7.64, "gamma": 90.0}}}, "values": {"surface_energy_J_per_m2": 1.3, "work_function_eV": 4.92, "tensile_surface_stress_averaged_over_directions_N_per_m": 1.3, "outer_atoms_move_out_from_slab_middle_A": {"Au": -0.14}, "moment_within_spheres_of_topmost_atoms_μB": {"Cr": 3.79}, "their_moment_within_spheres_in_the_crystal_μB": {"Cr": 3.78}}, "ground_state": {"method": "r²SCAN", "program": "dft", "energy_above_hull_meV_per_atom": 0, "magnetic_order": "antiferromagnetic"}, "notes_on_the_results": {"notes": ["Another cut of this face gives 1.27 J/m²."]}, "run_times": {"this_property": ["The learned potential PET-OMat, first guess at the structure, which DFT may not use (10 atoms): 8 s on 4 vCPUs (Intel Xeon).", "The learned potential PET-OMat, screening and relaxations of candidate slabs, 3 runs (at most 96 atoms): from 40 s (1 face) to 1.9 min (15 faces) on 16 vCPUs, summing to 3.3 min.", "r²SCAN relaxation in a fixed cell, 4 runs (spin-polarised, cell with vacuum): from 2.8 min (30 atoms, 36 k-points, 4 steps) to 43 min (40 atoms, 30 k-points, 5 steps) on 16 vCPUs, summing to 67 min.", "r²SCAN single point, 3 runs (spin-polarised, cell with vacuum): from 9.2 min to 17 min (both of those: 40 atoms, 72 k-points) on 32 vCPUs, summing to 38 min.", "r²SCAN single point, 4 runs (spin-polarised): from 39 s (10 atoms, 1,260 k-points) to 3.1 min (10 atoms, 1,344 k-points) on 16 vCPUs, summing to 7.1 min.", "Together these used 41 vCPU-hours.", "These runs were for 4 cuts of its faces together."]}}